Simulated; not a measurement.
{"formula": "Bi2MnTeO8", "space_group": "C2/m", "property": "plasma frequency and Fermi velocity", "method": {"name": "r²SCAN+U (U = 1.7 eV on Mn)", "program": "The DFT code and BoltzTraP2 26.3.1", "known_error": "In our tests on 28 metals, its plasma frequencies missed the measured ones by 13% in the median and were mostly too high, most of all in the magnets Fe and FeSn, at 1.7 and 2.6 times the measured."}, "notes": ["BoltzTraP2 interpolated the bands from 518 irreducible k-points. The sums over the Fermi surface are at 300 K, without spin–orbit coupling. The plasma frequency is Drude's, unscreened. All electrons are taken to have one mean free path λ, which isn't calculated. Correlations that make electrons heavier are left out.", "These figures depend on the U, and this method can leave a real Mott insulator metallic.", "These are the figures of the magnetic order that is given, and can change much with that order.", "The remaining notes are on the crystal's structure and ground state.", "r²SCAN+U can choose the wrong magnetic order, or give one to a crystal that really has none.", "With a U, an order of the d orbitals can distort a crystal far more than it really does."], "caution": "The crystal's structure or ground state is in some doubt; see the notes after the results.", "values": {"plasma_frequency_eV": 1.28, "rms_fermi_velocity_1e5_m_per_s": 2.6, "resistivity_times_mean_free_path_1e-16_ohm_m2": 80.7, "lowest_plasma_frequency_eV": 0.63, "highest_plasma_frequency_eV": 1.67, "resistivity_times_mean_free_path_along_best_axis_1e-16_ohm_m2": 49.1, "resistivity_times_mean_free_path_along_worst_axis_1e-16_ohm_m2": 290}, "structure": {"cell": {"a": 7.145, "b": 6.792, "c": 6.772, "beta": 95.6}, "sites": [["Bi", "4i", 0.4869, 0, 0.2445], ["Mn", "2a", 0, 0, 0], ["Te", "2c", 0, 0, 0.5], ["O", "4g", 0, 0.2771, 0], ["O", "4h", 0, 0.2845, 0.5], ["O", "4i", 0.1508, 0, 0.2702], ["O", "4i", 0.202, 0, 0.7088]], "relaxed_in": "r²SCAN+U (U = 1.7 eV on Mn)", "starting_structure": "a calculated one from the Alexandria database"}, "ground_state": {"method": "r²SCAN+U", "program": "dft", "energy_above_hull_meV_per_atom": 151, "magnetic_order": "antiferromagnetic"}, "notes_on_the_results": {"notes": ["The plasma frequency is 1.67 eV at 2° from a, 1.30 along b and 0.63 at 2° from the normal to the ab plane, with a root mean square of 1.28. On their own k-mesh, these sums have 0.13 states per eV and atom at the Fermi level.", "The resistivity times λ is 49.1 × 10⁻¹⁶ Ω m² along a, 75.0 along b and 290 normal to the ab plane, with a harmonic mean of 80.7.", "The remaining notes are on the crystal's structure and ground state.", "The crystal comes out as a metal with its U, which suits insulators: a U favours moments, and an order of charges or orbitals that would open a gap can be missed.", "r²SCAN+U can leave a compound of trivalent Mn without a gap, and in another magnetic order, where the real one is an insulating antiferromagnet.", "The search for its ground state included starts in which octahedra of Mn had been given a Jahn–Teller distortion, and the lowest state came from those. Other distortions weren't searched for, so the crystal may be unstable against one.", "Its competing phases had fewer starts in their searches, so one with Mn may have a lower state too, which would raise the energy above the hull."]}, "run_times": {"this_property": ["r²SCAN+U single point with band energies, 6 runs (24 atoms, 288 k-points, spin-polarised): from 57 s (bands at 78 k-points) to 5.6 min (bands at 320 k-points) on 16 vCPUs (Intel Xeon), summing to 13 min.", "BoltzTraP2, band interpolation and Boltzmann transport, 3 runs (24 atoms, 8 bands): from 2 s (78 irreducible k-points) to 5 s (518 irreducible k-points) on 4 vCPUs, summing to 10 s.", "Together these used 3.4 vCPU-hours."]}}